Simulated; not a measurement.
{"title": "BH₃(g) → BH₂* + H*, at two neighbouring atoms of a step's edge (bare Si and bare Si) on otherwise H-covered Si(001)-2×1 with unrebonded SB steps", "sort": "dissociative adsorption", "process": "epitaxy on Si from the vapour, or its doping, pretreatment or contamination", "equation": "BH₃(g) → BH₂* + H*", "surface": "H-covered Si(001)-2×1 with unrebonded SB steps: a strip of the top layer, three dimers long, that repeats every eight surface spacings. The steps cross its dimer rows, and each atom of their edges keeps a dangling bond. Each dangling bond bears H, except at the reacting site. The site is two neighbouring atoms of a step's edge (Si and Si), which are bare. What it costs to uncover a site isn't counted. In the equation, * marks a group on the surface.", "molecules": ["borane"], "series": [{"series": "dissociative adsorption, as the face changes (reaction: BH₃(g) → BH₂* + H*; crystal: Si; cover of the other sites: H)", "what_changes": "the face", "here": "(001)-2×1 with unrebonded SB steps, at two neighbouring atoms of a step's edge (bare Si and bare Si)"}, {"series": "dissociative adsorption, as the reaction changes (crystal: Si; face: (001)-2×1 with unrebonded SB steps; cover of the other sites: H; at two neighbouring atoms of a step's edge (bare Si and bare Si))", "what_changes": "the reaction", "here": "BH₃(g) → BH₂* + H*"}], "method": {"slab": "The slab has 7 atomic layers, and was built at the bulk's r²SCAN+rVV10 lattice constants. Its lowest two layers are held, as is the underside's ending of H. The top's reconstruction and cover were chosen, and weren't tested against others. For this record DFT relaxed all but the 128 held atoms of the slab's 302 (Si₂₀₄H₉₈), in a periodic cell of 15.37 by 30.75 Å at 90° (4.73 nm²) that is 25 Å high.", "dft": "Plane-wave PAW DFT in our DFT code, with a cutoff of 510 eV (around which the plane waves fade out), the single k-point (0.25, 0.25), Gaussian smearing of 0.02 eV and a dipole correction. Each gas is one molecule in a box, at the same cutoff. Structures were converged on r²SCAN+rVV10's own forces, to 0.03 eV/Å unless a doubt says otherwise, by our optimiser, in which a learned potential only chooses the next point. Each energy is then a single point with a search for lower electronic states, magnetic ones included. The values in HSE06-D3(BJ), rev-vdW-DF2 and RPBE are such single points on r²SCAN+rVV10's structures, and not those methods' own minima or saddles. RPBE has no dispersion term, so can put a state that dispersion binds, as it does a large adsorbed molecule, far too high.", "search": "Paths were searched with the potential PET-MAD (PET-MAD-S 1.6, learned from r²SCAN without spin), with D3(BJ) added. From 2 choices of reacting atoms it relaxed 284 poses with the bonds half made, tried to climb from 2 of them to saddles, and drove the bonds from 30 other starts, and found 30 paths, repeats included. DFT puts this surface lowest with parallel spins on its two bare atoms, but the potential knows no spin and searched on the closed shell's structure, so a radical's route could have been missed. One of the lowest paths was then tried in DFT. Each saddle has a negative curvature in DFT, and was followed down on both sides. A lower path, or another reaction altogether, may exist. Any barrier between the gas and the path's start wasn't searched for in DFT.", "zero_point_terms": "They are harmonic, from the vibrations of 13 atoms at and around the reacting bonds, with all the others held. Each is for r²SCAN+rVV10's own states, and needn't suit a method whose value is between others.", "warnings": "The optimiser's points go through the program's interface for dynamics, which can warn of a trajectory's energy whenever the search jumps to an unrelated structure. A real change of electronic state at a given structure shows against its single point, and is then listed as a doubt."}, "known_errors": ["This sort of step missed our check against measurements. Against 3 measured activation energies of hydrides' and HCl's sticking on Si(001) and Ge(001), with zero-point terms added and the lowest of our mechanisms for each, r²SCAN+rVV10 was off by 0.33 eV on average (98% of their mean size), and too low in each. On the same structures the error was 0.26 eV (77%) in HSE06-D3(BJ), 0.21 eV (62%) in rev-vdW-DF2, 0.19 eV (57%) in RPBE. An apparent activation energy of sticking is only a rough measure of the saddle's energy from the gas.", "In 94 random steps of this kind, a second search with two to four times the tries found a path more than 0.1 eV lower, or one with no barrier, in 6, where barriers averaged 1.0 eV. Six slower ones hadn't ended, and neither search can find a mechanism that wasn't among its routes.", "On our structures, mostly of non-metals, VASP's single points repeated 133 of r²SCAN+rVV10's barriers to 0.008 eV on average (1% of their mean size), and 159 reaction energies to 0.012 eV (1%). A finer k-mesh moved such values by under 0.01 eV on average (under 1%), and by 0.17 eV at most.", "Energies are electronic ones, extrapolated to no smearing, with no zero-point, thermal or entropy terms and no spin–orbit coupling. They hold for this slab and coverage, and the slab's size wasn't varied for this case."], "doubts": ["Some of these results are doubtful; see the notes after them."], "reacting_bonds": {"site_and_mechanism": "BH₂ goes to a surface Si atom and H to the other", "bonds_to_form": ["B303–Si27", "H304–Si28"], "bonds_to_break": ["B303–H304"]}, "outcome": "One saddle was found on the path.", "values": [{"quantity": "barrier", "definition": "The energy of the saddle less that of the path's start.", "eV": {"r²SCAN+rVV10": 0.01, "HSE06-D3(BJ)": 0.01, "rev-vdW-DF2": 0.0, "RPBE": 0.0}, "agreement": "The slab's 3 methods with dispersion span 0.01 eV.", "zero_point_term_to_add_eV": {"r²SCAN+rVV10": -0.01}}, {"quantity": "saddle's energy from the gas", "definition": "The energy of the saddle less that of the reactants apart. It's negative where the saddle lies below the gas's level.", "eV": {"r²SCAN+rVV10": -1.07, "HSE06-D3(BJ)": -1.14, "rev-vdW-DF2": -1.25, "RPBE": -0.71}, "agreement": "The slab's 3 methods with dispersion agree on the sign, and span 0.18 eV, or 17% of r²SCAN+rVV10's value. RPBE, without dispersion, has the same sign as r²SCAN+rVV10.", "zero_point_term_to_add_eV": {"r²SCAN+rVV10": 0.05}}, {"quantity": "reverse barrier", "definition": "The energy of the saddle less that of the path's end.", "eV": {"r²SCAN+rVV10": 0.99, "HSE06-D3(BJ)": 0.97, "rev-vdW-DF2": 0.82, "RPBE": 0.81}, "agreement": "The slab's 3 methods with dispersion span 0.17 eV, or 17% of r²SCAN+rVV10's value.", "zero_point_term_to_add_eV": {"r²SCAN+rVV10": -0.01}}, {"quantity": "adsorption energy", "definition": "The energy of the path's start less that of the reactants apart. It's negative where the gas binds. In that state Si27–B303 formed already, though none of the step's bonds has parted. Only places near the reacting sites were searched.", "eV": {"r²SCAN+rVV10": -1.08, "HSE06-D3(BJ)": -1.15, "rev-vdW-DF2": -1.25, "RPBE": -0.71}, "agreement": "The slab's 3 methods with dispersion agree on the sign, and span 0.17 eV, or 16% of r²SCAN+rVV10's value. RPBE, without dispersion, has the same sign as r²SCAN+rVV10.", "zero_point_term_to_add_eV": {"r²SCAN+rVV10": 0.07}}, {"quantity": "reaction energy", "definition": "The energy of the path's end less that of the reactants apart. It's negative where the step releases energy. The product is the minimum in which this path ends, and may not be the lowest.", "eV": {"r²SCAN+rVV10": -2.06, "HSE06-D3(BJ)": -2.11, "rev-vdW-DF2": -2.07, "RPBE": -1.52}, "agreement": "The slab's 3 methods with dispersion agree on the sign, and span 0.05 eV, or 2% of r²SCAN+rVV10's value. RPBE, without dispersion, has the same sign as r²SCAN+rVV10.", "zero_point_term_to_add_eV": {"r²SCAN+rVV10": 0.07}}, {"quantity": "reaction energy to the lowest product found", "definition": "The same equation's energy, to the lowest product of this equation alone that DFT met in its search for paths, relaxed again. This case's series take this value. In it Si27 is bonded to B303, Si59, Si58 and Si3; Si28 is bonded to H304, Si59, Si4 and Si60; B303 is bonded to H306, H305 and Si27; H304 is bonded to Si28.", "eV": {"r²SCAN+rVV10": -2.38, "HSE06-D3(BJ)": -2.39, "rev-vdW-DF2": -2.39, "RPBE": -1.96}, "agreement": "The slab's 3 methods with dispersion agree on the sign, and span 0.01 eV, or 0% of r²SCAN+rVV10's value. RPBE, without dispersion, has the same sign as r²SCAN+rVV10."}], "rate_constants": {"about": "log₁₀ of rates in s⁻¹ over one saddle at one site, by harmonic transition-state theory. Each takes its method's energies, and r²SCAN+rVV10's quantum vibrations of the atoms that the zero-point terms cover, with those under 50 cm⁻¹ raised to that. The spread is that of the methods with dispersion. It isn't the whole error, since tunnelling, other paths, anharmonic motion and the other atoms' entropy are left out. None is given where a barrier is too low for the theory, or from a molecule that the method binds by under 3kT. They haven't been checked against measurements, and aren't rates of growth or etching.", "tables": [{"of": "Backwards from the path's end over the saddle.", "rates": [{"celsius": 400, "log10_per_second": {"r²SCAN+rVV10": 5.6, "HSE06-D3(BJ)": 5.8, "rev-vdW-DF2": 6.8, "RPBE": 6.9}, "spread_in_decades": 1.2}, {"celsius": 600, "log10_per_second": {"r²SCAN+rVV10": 7.3, "HSE06-D3(BJ)": 7.4, "rev-vdW-DF2": 8.2, "RPBE": 8.3}, "spread_in_decades": 0.9}, {"celsius": 800, "log10_per_second": {"r²SCAN+rVV10": 8.3, "HSE06-D3(BJ)": 8.4, "rev-vdW-DF2": 9.1, "RPBE": 9.2}, "spread_in_decades": 0.8}, {"celsius": 1000, "log10_per_second": {"r²SCAN+rVV10": 9.1, "HSE06-D3(BJ)": 9.2, "rev-vdW-DF2": 9.7, "RPBE": 9.8}, "spread_in_decades": 0.6}]}]}, "states": {"about": "All of these are r²SCAN+rVV10's, unless a key names another method. An atom's number is its place in the cell, and a bonded neighbour is any atom within about 1.3 times the sum of the covalent radii, which at a saddle can be a mere contact. Energies count from the surface before the step, with any arriving gas far away. An imaginary wavenumber is from DFT's curvature along a direction that the optimiser's model gave, so its size is a lower limit. Stiff vibrations are the harmonic ones above 1300 cm⁻¹, of the atoms around the reacting bonds alone. Bader's charges are left out where their basins were doubtful, and on a slab with covalent bonds between like atoms, where their signs can mislead. Löwdin's are on another scale, and are too positive by the electrons that their orbitals miss, as their mean shows. Atoms' moments are Hirshfeld's. A slab's gap and edges are those of the whole thin slab at its k-points, surface states and underside included, so they aren't the material's own. Those points omit Γ, so they can overstate even the slab's gap, and serve only to compare states. Where a molecule has no bound empty level, its LUMO is a state of its box. The dipole is the whole cell's, and is positive where its positive end is on top.", "in_order": [{"state": "the surface before the step", "is": "a minimum", "stiff_vibrations_per_cm": [2158, 2165], "bonded_neighbours_Å": {"Si27": "Si59 2.32, Si3 2.34, Si58 2.35", "Si28": "Si59 2.32, Si4 2.34, Si60 2.35"}, "loewdin_charges_e": {"Si27": 0.01, "Si28": 0.01, "mean of all atoms": 0.04}, "moments_muB": {"cell": -2.0, "Si27": -0.59, "Si28": -0.59}, "gap_eV": {"r²SCAN+rVV10": 1.11, "HSE06-D3(BJ)": 1.45}, "band_edges_from_the_vacuum_eV": {"r²SCAN+rVV10": {"highest_filled": -5.06, "lowest_empty": -3.95}, "HSE06-D3(BJ)": {"highest_filled": -5.25, "lowest_empty": -3.8}}, "dipole_e_Å": 0.43}, {"state": "the arriving gas", "is": "a molecule of BH₃", "lengths_Å": {"B303–H304": 1.19}, "stiff_vibrations_per_cm": [2560, 2691, 2692], "bonded_neighbours_Å": {"B303": "H305 1.19, H306 1.19, H304 1.19", "H304": "B303 1.19"}, "loewdin_charges_e": {"B303": 0.02, "H304": 0.06, "mean of all atoms": 0.05}, "homo_lumo_gap_eV": {"r²SCAN+rVV10": 6.27, "HSE06-D3(BJ)": 7.17}}, {"state": "the path's start", "is": "a minimum", "energy_eV": -1.08, "lengths_Å": {"B303–Si27": 1.99, "H304–Si28": 3.7, "B303–H304": 1.22}, "stiff_vibrations_per_cm": [2160, 2177, 2315, 2401, 2500], "bonded_neighbours_Å": {"Si27": "B303 1.99, Si3 2.35, Si59 2.35, Si58 2.37", "Si28": "Si59 2.29, Si4 2.32, Si60 2.34", "B303": "H305 1.21, H304 1.22, H306 1.23, Si27 1.99", "H304": "B303 1.22"}, "loewdin_charges_e": {"Si27": 0.25, "Si28": 0.26, "B303": -0.65, "H304": 0.03, "mean of all atoms": 0.04}, "gap_eV": {"r²SCAN+rVV10": 0.65, "HSE06-D3(BJ)": 1.09}, "dipole_e_Å": 0.18}, {"state": "the saddle", "is": "a saddle", "energy_eV": -1.07, "lengths_Å": {"B303–Si27": 1.99, "H304–Si28": 3.32, "B303–H304": 1.23}, "angles_deg": {"H304–B303–Si27": 105, "B303–H304–Si28": 121}, "imaginary_wavenumber_per_cm": 103, "stiff_vibrations_per_cm": [2160, 2178, 2336, 2357, 2505], "bonded_neighbours_Å": {"Si27": "B303 1.99, Si59 2.34, Si3 2.34, Si58 2.38", "Si28": "Si59 2.29, Si4 2.33, Si60 2.34", "B303": "H305 1.21, H306 1.22, H304 1.23, Si27 1.99", "H304": "B303 1.23"}, "loewdin_charges_e": {"Si27": 0.24, "Si28": 0.27, "B303": -0.65, "H304": 0.02, "mean of all atoms": 0.04}, "gap_eV": {"r²SCAN+rVV10": 0.7, "HSE06-D3(BJ)": 1.14}, "dipole_e_Å": 0.17}, {"state": "the path's end", "is": "a minimum", "energy_eV": -2.06, "lengths_Å": {"B303–Si27": 1.95, "H304–Si28": 1.49, "B303–H304": 2.91}, "stiff_vibrations_per_cm": [2154, 2156, 2163, 2574, 2695], "bonded_neighbours_Å": {"Si27": "B303 1.95, Si3 2.34, Si58 2.36, Si59 2.39", "Si28": "H304 1.49, Si59 2.35, Si60 2.36, Si4 2.36", "B303": "H306 1.19, H305 1.20, Si27 1.95", "H304": "Si28 1.49"}, "loewdin_charges_e": {"Si27": 0.15, "Si28": 0.14, "B303": -0.24, "H304": -0.05, "mean of all atoms": 0.04}, "gap_eV": {"r²SCAN+rVV10": 1.93, "HSE06-D3(BJ)": 2.41}, "dipole_e_Å": 0.41}]}, "structures": {"about": "Positions in Å of the reacting groups and the atoms that hold them, with the vacuum along +z. The slab is periodic in its plane, so two bonded atoms may be printed a cell apart. The minima and saddles are r²SCAN+rVV10's.", "the path's start": "Si3 8.37 15.45 15.00; Si4 10.76 15.46 15.01; Si27 7.75 13.47 13.91; Si28 11.42 13.83 13.49; Si58 5.81 13.51 12.54; Si59 9.48 13.40 12.33; Si60 13.49 13.45 12.48; B303 7.91 11.77 14.92; H304 9.06 11.62 15.29; H305 7.06 11.66 15.77; H306 7.66 11.04 13.97", "the saddle": "Si3 8.36 15.46 14.99; Si4 10.76 15.46 15.01; Si27 7.76 13.48 13.90; Si28 11.40 13.82 13.50; Si58 5.81 13.50 12.55; Si59 9.48 13.41 12.32; Si60 13.49 13.45 12.49; B303 8.14 11.83 14.96; H304 9.33 11.91 15.25; H305 7.38 11.64 15.88; H306 8.00 11.02 14.06", "the path's end": "Si3 8.40 15.50 14.98; Si4 10.81 15.42 14.99; Si27 7.71 13.57 13.84; Si28 11.50 13.50 13.79; Si58 5.77 13.46 12.49; Si59 9.61 13.38 12.40; Si60 13.47 13.50 12.48; B303 8.69 12.18 14.80; H304 11.59 12.30 14.67; H305 9.35 12.55 15.73; H306 8.80 11.05 14.46"}, "notes_on_the_results": {"doubts": ["One of the potential's lowest adsorbed complexes reacted as DFT relaxed it, by this step or another, so there may be a way with no barrier, or a deeper well before the saddle.", "The total spin changes between the reactants apart and the path's start. The crossing between the spin states wasn't calculated, and may lie higher or slow the step.", "At the saddle none of the step's own bonds is clearly forming or breaking: each is either well beyond a bond's length or little changed by the unstable mode, in which H306 moves most. So it's either a very loose saddle or that of another motion on the way, such as a group's turning. Values that rest on it are this path's, and a better path may lie lower."]}, "run_times": ["relaxations with the learned potential PET-MAD and D3(BJ) (302 atoms): 51 s on 8 vCPUs (AMD EPYC).", "r²SCAN+rVV10 relaxation in our DFT code, with the learned potential PET-MAD choosing the steps, 2 runs (302 atoms): 612 to 679 s each on 16 vCPUs (AMD EPYC).", "a run of our DFT code that needed more memory, 28 runs (302 to 306 atoms): 107 to 1,568 s each on 16 vCPUs (AMD EPYC, Intel Xeon, Intel Xeon Platinum 8259CL).", "r²SCAN+rVV10 single point in our DFT code, with a search for lower electronic states, 10 runs (302 to 306 atoms): 196 to 711 s each on 32 vCPUs (AMD EPYC, Intel Xeon).", "r²SCAN+rVV10 single point in our DFT code, with a search for lower electronic states, 3 runs (302 to 306 atoms): 567 to 1,069 s each on 16 vCPUs (AMD EPYC).", "search for the step's paths with the learned potential PET-MAD and D3(BJ), 2 runs (306 atoms): 2,761 to 5,160 s each on 16 vCPUs (AMD EPYC, Intel Xeon).", "r²SCAN+rVV10 relaxation in our DFT code, with the learned potential PET-MAD choosing the steps, 8 runs (302 to 306 atoms): 254 to 1,793 s each on 32 vCPUs (AMD EPYC, Intel Xeon).", "r²SCAN+rVV10 relaxation of a molecule in our DFT code, with the learned potential PET-MAD choosing the steps (4 atoms): 18 s on 8 vCPUs (AMD EPYC).", "r²SCAN+rVV10 single point of a molecule in our DFT code, with a search for lower electronic states (4 atoms): 20 s on 8 vCPUs (AMD EPYC).", "r²SCAN+rVV10 search for saddles and their ends in our DFT code, with the learned potential PET-MAD choosing the steps, 2 runs (306 atoms): 14,247 to 15,295 s each on 32 vCPUs (Intel Xeon).", "search for the lowest product with the learned potential PET-MAD and D3(BJ) (306 atoms): 978 s on 16 vCPUs (AMD EPYC).", "rev-vdW-DF2 single point of a molecule in our DFT code, with a search for lower electronic states (4 atoms): 9 s on 8 vCPUs (AMD EPYC).", "RPBE single point of a molecule in our DFT code, with a search for lower electronic states (4 atoms): 6 s on 8 vCPUs (AMD EPYC).", "HSE06-D3(BJ) single point of a molecule in our DFT code, with a search for lower electronic states (4 atoms): 12 s on 8 vCPUs (AMD EPYC).", "rev-vdW-DF2 single point in our DFT code, with a search for lower electronic states, 4 runs (302 to 306 atoms): 124 to 891 s each on 32 vCPUs (AMD EPYC, Intel Xeon).", "RPBE single point in our DFT code, with a search for lower electronic states, 4 runs (302 to 306 atoms): 187 to 738 s each on 16 vCPUs (AMD EPYC).", "HSE06-D3(BJ) single point in our DFT code, with a search for lower electronic states, 3 runs (302 to 306 atoms): 44 to 56 s each on one H200.", "r²SCAN+rVV10 force constants by finite differences in our DFT code, 4 runs (306 atoms): 2,942 to 11,086 s each on 16 vCPUs (AMD EPYC, AMD EPYC 9R45, Intel Xeon).", "r²SCAN+rVV10 force constants by finite differences in our DFT code (4 atoms): 39 s on 8 vCPUs (AMD EPYC).", "r²SCAN+rVV10 force constants by finite differences in our DFT code, 2 runs (302 to 306 atoms): 2,759 to 3,729 s each on 32 vCPUs (AMD EPYC).", "HSE06-D3(BJ) single point in our DFT code, with a search for lower electronic states (306 atoms): 52 s on one H100.", "ωB97M-V single point in our DFT code, with a search for lower electronic states (306 atoms): 258 s on one H100.", "rev-vdW-DF2 single points on 3 structures in our DFT code, with a search for lower electronic states (306 atoms): 359 s on 32 vCPUs (AMD EPYC).", "RPBE single points on 3 structures in our DFT code, with a search for lower electronic states (306 atoms): 646 s on 16 vCPUs (AMD EPYC).", "HSE06-D3(BJ) single points on 3 structures in our DFT code, with a search for lower electronic states (306 atoms): 15,623 s on 32 vCPUs (Intel Xeon)."]}